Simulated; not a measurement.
{"formula": "Au3Zn", "space_group": "Cmce", "property": "vacancy", "of": {"defect": "Au vacancy", "site": ["Au", "8e", 0.25, 0.2514, 0.25], "charge": 0}, "method": {"name": "r²SCAN supercell, relaxed in a fixed cell", "program": "dft", "known_error": "In 25 pure metals the vacancy's energy was 0.3 eV from the measured one on average and up to 1.1 eV off; no alloy or metallic compound was checked, and of magnetic compounds only two oxides, whose O vacancies were 0.3 and 0.9 eV too high."}, "notes": ["It is in a supercell of 64 atoms that repeats every 10.4 Å.", "Its cell was run without spin, so no moment was looked for.", "In the compound the chemical potential of Au is at most its element's, and wherever it is lower, the vacancy costs less by as much.", "An element's sites are numbered in the order in which the structure lists them.", "The values leave out spin–orbit coupling."], "values": {"formation_energy_with_its_atom_put_in_its_element_eV": 0.3, "the_same_with_no_atom_moved_eV": 0.58, "element_as": "fcc Au (space group Fm-3m)", "change_of_net_moment_muB": null}, "structure": {"cell": {"a": 16.634, "b": 5.657, "c": 5.652}, "sites": [["Au", "8d", 0.1189, 0, 0], ["Au", "8e", 0.25, 0.2514, 0.25], ["Au", "8f", 0, 0.1794, 0.3204], ["Zn", "8d", 0.3632, 0, 0]], "relaxed_in": "r²SCAN", "starting_structure": "a measured one from the Crystallography Open Database"}, "ground_state": {"method": "r²SCAN", "program": "dft", "energy_above_hull_meV_per_atom": 0, "magnetic_order": "none"}, "notes_on_the_results": {"notes": ["Of the sites that DFT relaxed, the cheapest is Au2.", "Relaxing moves the nearest atoms: 4 Zn by 0.09 Å inwards on average; 8 Au by 0.09 Å inwards on average.", "A learned potential (PET-OMat) gave DFT its first guesses, and found no other low minimum by pushing the atoms around this vacancy. Also relaxed: Au1, 0.27 eV higher (its largest move is Au's 0.09 Å); Au3, 0.31 eV higher (its largest move is Zn's 0.19 Å). That comparison is only on the relaxation's coarser k-points."]}, "run_times": {"this_property": ["The learned potential PET-OMat, relaxations of a supercell with a vacancy (63 atoms, 3 defect positions): 57 s on 16 vCPUs (AMD EPYC).", "r²SCAN relaxation in a fixed cell, 4 runs (18 k-points): from 70 s (63 atoms, 3 steps) to 97 s (64 atoms, 4 steps) on 16 vCPUs (AMD EPYC), summing to 5.6 min.", "r²SCAN single point, 5 runs: from 30 s (16 atoms, 576 k-points) to 6.1 min (63 atoms, 144 k-points) on 16 vCPUs (AMD EPYC), summing to 9.5 min.", "r²SCAN single point (16 atoms, 72 k-points): 20 s on 4 vCPUs (AMD EPYC).", "Together these used 4.3 vCPU-hours.", "Its runs, timed or not, include those on the perfect crystal, but not any shared ones behind its element's energy."]}}